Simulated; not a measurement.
{"formula": "Ho2PdGe6", "space_group": "Amm2", "property": "orbital make-up of the electronic states", "method": {"name": "r²SCAN, with Löwdin's projections of the states", "program": "our DFT code", "known_error": "In our tests on 61 crystals, our DFT code and VASP agreed within 0.05 eV on a centre and 1 point on a share nine times in ten, but another choice of orbitals often changes a share by 10 to 60% of itself, and typically moves a centre by 0.1 eV, or by 0.3 for an early metal's d and 0.7 for a metal's p."}, "notes": ["Our DFT code projects the states on free atoms' orbitals, made orthogonal by Löwdin's method, and our own script averages over energy, so counts and shares are approximate.", "A shell's centre is the mean energy of the middle 80% of its filled states, over all its element's atoms, and its marks are the means around their 10% and 90% points. Its count includes its share of the bonds, so a formally empty shell has one too.", "Energies are from the Fermi level, and states are counted down to −12 eV, or −17 for Ho 5d, Ge 4s and Ge 4p. A shell may have gaps between its marks, so its centre is a mean and needn't be a level. Weight in a distant band can pull a mark far out, and the centre too.", "Densities of states are of both spins, and are converged to about 5%, except beside narrow peaks and in dips. Those at the Fermi level are averaged over about 0.1 eV, so beside a steep edge they take in its tail.", "The rest of the states lies in shells that aren't named, such as most elements' outer s, or in no orbital, as between the atoms. Most metals' empty p shells aren't projected on, so their neighbours' counts and shares take in part of that weight.", "The d shell of Ho is wide enough to take in part of the neighbours' states, so its weight in the filled states and at the Fermi level can be too high.", "The remaining notes are on the crystal's structure and ground state.", "A real form can lie above another if it is made at high pressure or temperature. DFT can also misrank two forms, as r²SCAN puts rutile above anatase, and hcp Co above bcc.", "Ho is calculated as trivalent, with its 4f electrons held in the core, so their moment and levels are left out. Its PAW file is pslibrary's, regenerated with an added f projector that was set by agreement with VASP."], "caution": "The crystal's structure or ground state is in some doubt; see the notes after the results.", "structure": {"cell": {"a": 4.062, "b": 3.995, "c": 21.849}, "sites": [["Ho", "2a", 0, 0, 0], ["Ho", "2a", 0, 0, 0.3374], ["Pd", "2b", 0.5, 0, 0.5578], ["Ge", "2a", 0, 0, 0.6229], ["Ge", "2a", 0, 0, 0.7359], ["Ge", "2b", 0.5, 0, 0.1242], ["Ge", "2b", 0.5, 0, 0.2375], ["Ge", "2b", 0.5, 0, 0.4478], ["Ge", "2b", 0.5, 0, 0.8775]], "relaxed_in": "r²SCAN", "starting_structure": "a calculated one from the Materials Project"}, "values": {"filled_shells": {"Ho 5d": {"electrons_per_atom": 2.2, "centre_eV": -2.88, "lower_mark_eV": -8.5, "upper_mark_eV": -0.6}, "Pd 4d": {"electrons_per_atom": 9.2, "centre_eV": -4.38, "lower_mark_eV": -6.1, "upper_mark_eV": -2.3}, "Ge 4s": {"electrons_per_atom": 1.4, "centre_eV": -8.76, "lower_mark_eV": -11.6, "upper_mark_eV": -3.7}, "Ge 4p": {"electrons_per_atom": 2.7, "centre_eV": -3.45, "lower_mark_eV": -8.5, "upper_mark_eV": -0.9}}, "states_at_the_fermi_level_per_eV_per_atom": 0.22, "mean_states_per_eV_per_atom_in_ranges_from_the_fermi_level": {"−1.5 to 0 eV": 0.39, "−0.3 to 0 eV": 0.21, "0 to 0.3 eV": 0.27, "0 to 1.5 eV": 0.3}, "shares_at_the_fermi_level_percent": {"Ge 4p": 52, "Ho 5d": 31, "Ge 4s": 8, "Pd 4d": 5, "the rest": 4}, "states_at_the_fermi_level_per_eV_per_atom_of_its_element": {"Ho 5d": 0.31, "Pd 4d": 0.1, "Ge 4s": 0.028, "Ge 4p": 0.17}}, "ground_state": {"method": "r²SCAN", "program": "our DFT code", "energy_above_hull_meV_per_atom": 84, "magnetic_order_without_4f_moments": "none"}, "notes_on_the_results": {"notes": ["Within 1.5 eV of the Fermi level the density of states, per eV and atom and averaged over about 0.1 eV, is highest (0.55) at the lower end of that range. Within 1.5 eV of the Fermi level it is lowest (0.21) at +0.70 eV.", "The remaining notes are on the crystal's structure and ground state.", "The crystal lies 84 meV per atom above another structure of this formula, one built by analogy with a form of Dy₂PdGe₆, in space group Cmce."]}, "run_times": {"this_property": ["Our DFT code, r²SCAN single point with density of states (9 atoms, 9×9×9 k-mesh, 4,624-point k-mesh for the density of states): 1.8 min on 16 vCPUs (AMD EPYC)."]}}